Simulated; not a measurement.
{"formula": "Na3Ce3SnS8", "space_group": "R-3m", "property": "band gap", "method": {"name": "HSE06, without phonons or spin–orbit coupling", "program": "dft", "known_error": "We have no test on such magnets, and in our tests on 44 magnetic insulators of 3d metals HSE06 missed the measured gap by 0.7 eV on average."}, "notes": ["Whether the gap is direct is judged in the zone of the magnetic cell, which is twice as large as the crystal's primitive cell and folds its bands.", "HSE06 with spin–orbit coupling isn't set up here for magnets.", "Spin–orbit coupling, which is left out, splits a partly filled f shell, and may change this gap markedly.", "The remaining notes are on the crystal's structure and ground state.", "r²SCAN leaves the 4f electron of trivalent Ce at the Fermi level, which can make an insulator a metal. A partly filled 4f shell has several states in r²SCAN, and a calculation can end in one that is up to 0.1 eV per atom above the lowest.", "r²SCAN+rVV10 can give a metal moments that are too large, or that the real one lacks, and can choose the wrong order."], "caution": "Some of these results are doubtful; see the notes after them.", "values": {"band_gap_eV": 1.14, "gap_type": "direct", "least_direct_gap_eV": 1.14, "band_gap_with_spin_orbit_eV": null}, "structure": {"cell": {"a": 8.138, "c": 19.667}, "sites": [["Na", "9d", 0.5, 0, 0.5], ["Ce", "9e", 0.5, 0, 0], ["Sn", "3a", 0, 0, 0], ["S", "6c", 0, 0, 0.2543], ["S", "18h", 0.1781, 0.8219, 0.5915]], "relaxed_in": "r²SCAN+rVV10", "starting_structure": "a calculated one from the Alexandria database"}, "ground_state": {"method": "r²SCAN+rVV10", "program": "dft", "energy_above_hull_meV_per_atom": 48, "band_gap_eV": 0.0, "band_gap_with_spin_orbit_eV": 0.0, "magnetic_order": "antiferromagnetic", "kind_of_order_is_decided_in_this_method": false}, "notes_on_the_results": {"notes": ["HSE06's state is the lower of two that were found with the d or f orbitals filled differently, by 11 meV per atom.", "The structure was relaxed as a metal's, since r²SCAN+rVV10 leaves it no gap.", "The remaining notes are on the crystal's structure and ground state.", "The magnetic order is undecided, since the lowest states are too close to rank with confidence.", "The magnetic order is in doubt, since the runs that ranked the orders may have filled the orbitals differently."]}, "run_times": {"this_property": ["HSE06 single point with band energies, with its SCF unconverged (30 atoms, 18 k-points, bands at 11 k-points, spin-polarised): 2.4 min on 32 vCPUs (Intel Xeon).", "HSE06 single point with band energies, 2 runs (30 atoms, 18 k-points, bands at 11 k-points, spin-polarised): 39 to 55 min each on 32 vCPUs (Intel Xeon).", "PBEsol+U single point, 2 runs (30 atoms, 4 k-points, spin-polarised): 48 s to 8.7 min each on 4 vCPUs (Intel Xeon).", "PBEsol+U search for the lowest filling of the orbitals (30 atoms, 4 k-points, spin-polarised, light settings): 2.8 min on 4 vCPUs (Intel Xeon).", "Together these used 52 vCPU-hours."]}}